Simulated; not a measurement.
{"formula": "Mg3Ga2Al", "space_group": "Ibam", "property": "relaxed structure and formation energy", "method": {"name": "r²SCAN", "program": "dft", "known_error": "On alloys and other crystals with few anions or none in our tests, it missed measured formation enthalpies by 0.05 eV per atom and volumes by 1.5% on average. Its competing phases and elements may have used any of our builds. Put on one zero, their energies agreed within 0.13 meV per atom in nine of ten, but about one magnetic run in fifty ended in another state."}, "notes": ["A learned potential took the relaxation's first steps, and DFT finished it. No distortion of lower symmetry was looked for, except any that an order of spins or orbitals brings, so the crystal may be unstable against one.", "The hull is built from a list of measured and predicted phases of these elements, in the same method. Most of those were relaxed by a learned potential and then loosely by DFT, which in a few left the potential's cell as it was.", "The states at the Fermi level are averaged over about 0.1 eV.", "A label such as Mg1 counts that element's sites, in the structure's order.", "The formation energy is relative to hcp Mg, α-Ga and fcc Al.", "Our list of phases has no other structure of this formula, so none was compared."], "structure": {"cell": {"a": 5.768, "b": 13.991, "c": 5.833}, "sites": [["Mg", "4a", 0, 0, 0.25], ["Mg", "8j", 0.2445, 0.1765, 0], ["Ga", "8j", 0.2355, 0.372, 0], ["Al", "4b", 0.5, 0, 0.25]], "relaxed_in": "r²SCAN", "before_relaxation": {"source": "a calculated one from the Alexandria database", "space_group": "Ibam", "cell": {"a": 5.718, "b": 14.298, "c": 5.92}, "sites": [["Mg", "4a", 0, 0, 0.25], ["Mg", "8j", 0.2385, 0.1782, 0], ["Ga", "8j", 0.23, 0.3711, 0], ["Al", "4b", 0.5, 0, 0.25]]}}, "values": {"formation_energy_eV_per_atom": -0.111, "energy_above_hull_meV_per_atom": 25, "cohesive_energy_eV_per_atom": 2.51, "band_gap_eV": 0.0, "states_at_fermi_level_per_eV_per_atom": 0.27, "unenhanced_sommerfeld_coefficient_mJ_per_K2_per_mol_of_atoms": 0.65, "density_g_per_cm3": 3.38, "volume_Å3_per_atom": 19.61, "magnetic_order": "none", "dimensions_of_bonding": 3, "is_polar": false, "nearest_neighbours_Å": {"Ga–Al": 2.68, "Mg–Ga": 2.74}, "neighbours": {"Mg1": "4 Ga at 2.77 Å, 2 Al at 2.88 Å and 6 Mg (2 at 2.92 and 4 at 3.20 Å) [cuboctahedron]", "Mg2": "5 Ga at 2.74 to 3.01 Å, 6 Mg (2 at 3.20, 2 at 3.54 and 2 at 3.57 Å) and 2 Al at 3.22 Å", "Ga": "2 Al at 2.68 Å and 7 Mg at 2.74 to 3.01 Å", "Al": "4 Ga at 2.68 Å, 6 Mg (2 at 2.88 and 4 at 3.22 Å) and 2 Al at 2.92 Å [cuboctahedron]"}, "shortest_distances_of_other_pairs_Å": {"Ga–Ga": 3.99}, "lowest_mixture_of_other_formulas": [{"formula": "Mg2Ga", "space_group": "P-62c", "share_of_atoms": 0.5, "formation_energy_eV_per_atom": -0.154, "structure_is_from": "the Materials Project"}, {"formula": "MgGaAl", "space_group": "Pnma", "share_of_atoms": 0.5, "formation_energy_eV_per_atom": -0.119, "structure_is_from": "Alexandria"}], "energy_above_that_mixture_meV_per_atom": 25}, "notes_on_the_results": {"notes": ["The relaxed crystal is itself among the listed phases, one from Alexandria.", "No moments survive from a start with parallel spins.", "Its electrons could fill whole bands, but these overlap the next by at least 1.62 eV."]}, "run_times": {"relaxation_and_ground_state": ["The learned potential PET-MAD, first guess at the structure, which DFT may not use (12 atoms): 18 s on 4 vCPUs (AMD EPYC).", "r²SCAN single point, 3 runs (12 atoms): from 8 s (144 k-points, light settings) to 16 s (144 k-points, spin-polarised, light settings) on 4 vCPUs (AMD EPYC), summing to 35 s.", "r²SCAN single point (12 atoms, 432 k-points): 8 s on 16 vCPUs (AMD EPYC).", "r²SCAN relaxation, 2 runs (12 atoms): 9 s (160 k-points, 5 steps) and 13 s (432 k-points, 4 steps) on 16 vCPUs (AMD EPYC).", "r²SCAN single point with band energies (12 atoms, 200 k-points, bands at 169 k-points): 15 s on 16 vCPUs (AMD EPYC).", "Together these used 16 vCPU-minutes."]}}